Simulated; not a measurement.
{"formula": "Pd3Se", "space_group": "Cmcm", "property": "optical response and colour of a metal", "method": {"name": "r²SCAN", "program": "dft", "known_error": "In our tests on 21 metals, its reflectance near 633 nm missed the measured one by 4 percentage points in the median, but by 19 to 28 in copper, TiN and AuAl₂, and in an earlier test by 38 in VN."}, "notes": ["The spectrum is that of independent particles, without local fields or spin–orbit coupling. The free electrons' damping isn't calculated, but taken as 0.1 eV. The transitions between bands are smeared by 0.1 eV, and their lifetimes, which would smooth peaks and dips, are left out.", "A reflectance is a flat surface's at normal incidence, and the colour is that of its mirror reflection in daylight. They and ε are means over polarisations. The film is free-standing and has that mean ε, and the sunlight is AM1.5G. The sphere is far smaller than the wavelength, and a value for a range is a mean over photon energy.", "The lowest plasmon is taken as the first energy at which ε₁ rises through zero with an ε₂ under 2, or under 5 if that zero is sharp. The strongest peak of energy loss can lie far higher. Over 8 eV ε₁ often grazes zero, so the plasmon can be many eV wide, and another zero could have counted. Its energy hasn't been tested against measurement."], "values": {"unscreened_plasma_energy_of_free_electrons_eV": 2.89, "least_unscreened_plasma_energy_over_polarisations_eV": 2.33, "polarisation_of_plasmon_and_onset": "along a", "lowest_plasmon_eV": 17.48, "interband_onset_eV": null, "reflectance_percent": {"450 nm": 45, "550 nm": 44, "633 nm": 56, "650 nm": 57}, "permittivity_at_633_nm": {"ε1": -4.9, "ε2": 14}, "interband_ε2": {"0.5 eV": 56, "0.75 eV": 48, "1 eV": 34, "1.25 eV": 33, "1.5 eV": 27, "2 eV": 13, "3 eV": 12, "5 eV": 6.0}, "plasmonic_quality_−ε1/ε2_at_633_nm": 0.34, "colour_CIELAB": {"L*": 74, "a*": 9, "b*": 2, "C*": 9}, "sunlight_absorbed_by_an_opaque_piece_percent": 44, "daylight_through_a_10_nm_film_percent": 37, "width_of_hyperbolic_range_eV": 0.0, "absorption_of_a_small_sphere_in_water_um2_per_um3": {"400 to 700 nm": 19, "700 to 1350 nm": 5.3}, "mean_interband_ε2_from_800_to_2500_nm": 39}, "structure": {"cell": {"a": 7.689, "b": 5.586, "c": 6.205}, "sites": [["Pd", "4a", 0, 0, 0], ["Pd", "8g", 0.1978, 0.3225, 0.25], ["Se", "4c", 0, 0.6691, 0.25]], "relaxed_in": "r²SCAN", "starting_structure": "a calculated one from the Alexandria database"}, "ground_state": {"method": "r²SCAN", "program": "dft", "energy_above_hull_meV_per_atom": 20, "magnetic_order": "none"}, "notes_on_the_results": {"notes": ["The free electrons' plasma energy is 2.89 eV (3.7 along a, 2.4 along b and 2.3 along c). The plasmon is given for light polarised along a, where the crystal conducts best. That polarisation's ε₁ first rises through zero at 2.36 eV, but with an ε₂ of 10 that is too damped to count as a plasmon. The lowest zero that is sharp, or has little loss, is the plasmon at 17.48 eV.", "For light polarised along a, the ε₂ of the transitions between bands is already over 1 at 0.3 eV, the lowest energy that is looked at, so no onset is given. A clear window, in which it stays under 1 just above the plasmon, is looked for only where the plasmon lies under 5 eV.", "At 633 nm, by axis, ε is −7.4 + 14i along a, −5.8 + 17i along b and −1.5 + 12i along c. Depending on the polarisation, it reflects 61% along a, 59% along b and 48% along c, a contrast of 13 points.", "The absorption of a small sphere of it in water has no strong, clear peak between 0.5 and 5 eV, but rises to 61 μm² per μm³ by 5 eV. The sphere's plasmon needs ε₁ near −3.5 and a small ε₂.", "From 4.60 eV to 5.43 eV, ε₁ is negative for one polarisation and positive for another, and that is the widest of several such stretches. But to count as hyperbolic it has to be larger in size than ε₂ in both, and no such range is 0.05 eV wide. Within that stretch it comes nearest at 5.22 eV, where ε is 0.21 + 5.8i along a, −0.50 + 6.7i along b and 0.45 + 6.2i along c."]}, "run_times": {"this_property": ["r²SCAN single point with independent-particle optics (8 atoms, 480 k-points, 71 empty bands): 74 min on 4 vCPUs (AMD EPYC)."]}}